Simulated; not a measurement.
{"material": "amorphous Hf₇₆Sc₁₈Zr₆ oxide", "family": "amorphous high-κ oxides", "design": {"base": "Hf", "second": "Zr", "second_percent": 6, "third": "Sc", "third_percent": 18, "fourth": null, "fourth_percent": 0, "nitrogen": 0}, "nominal_atomic_percent": {"Hf": 26.12, "O": 65.64, "Sc": 6.19, "Zr": 2.06}, "method": "One cell of this glass, which learned potentials quenched from the melt and DFT then relaxed. One cell's values scatter about the glass's. Springs kept the hot anions from pairing. So fast a quench leaves more disorder than a real glass has, and the composition may really crystallise or unmix. VASP then calculated the cells in r²SCAN+rVV10 at one k-point, without spin. A cell counts as relaxed if no force is over 0.15 eV/Å. A learned potential proposes how the ions follow a strain or a field, and directions in which it slides are pinned. That can leave one cell's modulus a fifth too high. The moduli are Voigt's averages, an upper bound. Neighbours are counted within 1.32 times the cation's usual distance to its three nearest anions, and their means are over the cations. The mean bond length averages each kind of bond's median. The formation energy is from the elements' crystals and molecules, whose runs had their own cutoff and k-meshes, with no correction. The electrons' responses are plain r²SCAN's. The spectrum is of independent electrons on a finer mesh, with the empty bands raised by HSE06's shift. Tauc's line is fitted where α is 30,000 to 200,000 per cm, and no gap is given where it ends well below the cells' lowest transitions. The index is at 633 nm, from ε∞ in a finite field, with that spectrum's dispersion.", "check_against_measurements": {"summary": "Against measurements on dense films and bulk glasses of oxides and oxynitrides, this method's mean error, and its root-mean-square error in a change, were: density 1% low and 5% (45 cases); Young's modulus 18% low and 21% (29 cases); index 1% high and 3% (34 cases); dielectric constant κ 3% low and 37% (76 cases); Tauc gap 13% low and 23% (31 cases, and 1 with no value). Over amorphous materials of all sorts, they were 1% high and 2% for 50 bond lengths, and 1% high and 13% for 53 coordination numbers. No formation energy or thermal conductivity was compared.", "properties": {"density": {"bar": "met", "least_change_taken_as_resolved": "12%"}, "Young's modulus": {"bar": "missed, with an error in a change of 21% (23% among films), against a bar of 11% and 64% for predicting no change", "least_change_taken_as_resolved": "26%"}, "refractive index": {"bar": "missed, with an error in a change of 4.1% among films, against a bar of 3.5% and 19% for predicting no change", "least_change_taken_as_resolved": "7%"}, "dielectric constant κ": {"bar": "missed, with an error in a change of 37% (45% among films), against a bar of 15% and 90% for predicting no change", "least_change_taken_as_resolved": "57%"}, "Tauc gap": {"bar": "missed, with an error in a change of 23%, against a bar of 9% and 39% for predicting no change", "least_change_taken_as_resolved": "26%"}, "mean bond length": {"bar": "missed, with an error in a change of 2.7% among films, against a bar of 2% and 22% for predicting no change", "least_change_taken_as_resolved": "4%"}, "mean coordination number": {"bar": "missed, with an error in a change of 13% (15% among films), against a bar of 10% and 69% for predicting no change", "least_change_taken_as_resolved": "17%"}}}, "atoms_in_the_cell": {"Hf": 26, "O": 65, "Sc": 6, "Zr": 2}, "density_g_per_cm3": 8.362, "youngs_modulus_gpa": 169.018, "mean_coordination": 6.618, "mean_bond_length_angstrom": 2.125, "formation_energy_ev_per_atom": -3.757, "bulk_modulus_gpa": 136.418, "shear_modulus_gpa": 65.333, "failures": [], "structure_from_the_learned_potential": {"cubic_cell_side_angstrom": 10.711, "positions_angstrom": {"Hf": [[9.351, 10.588, 8.056], [0.836, 8.07, 7.273], [5.996, 6.083, 1.196], [5.121, 3.49, 9.439], [7.109, 2.116, 7.116], [2.604, 4.376, 0.856], [1.191, 0.885, 6.161], [8.21, 4.956, 3.946], [8.438, 9.593, 5.28], [10.275, 4.456, 6.561], [7.992, 5.318, 9.298], [1.056, 9.919, 3.233], [6.963, 2.887, 1.452], [3.939, 0.274, 8.203], [5.557, 5.704, 6.871], [6.768, 0.095, 10.399], [5.154, 3.336, 4.149], [8.749, 10.094, 2.277], [3.564, 7.053, 9.82], [9.413, 1.9, 4.315], [2.813, 3.753, 6.529], [3.849, 8.725, 1.862], [0.637, 5.518, 9.268], [1.528, 3.284, 3.783], [1.172, 10.011, 10.624], [6.404, 8.632, 7.803]], "O": [[8.724, 3.385, 0.814], [2.02, 7.612, 5.726], [4.898, 1.83, 2.793], [2.259, 8.136, 3.162], [9.937, 9.322, 3.857], [7.298, 9.066, 3.415], [7.582, 0.018, 6.85], [4.569, 7.218, 5.448], [9.728, 6.332, 10.024], [7.424, 6.342, 2.743], [10.668, 6.308, 7.407], [7.296, 0.846, 1.627], [2.106, 10.226, 4.896], [4.641, 9.443, 3.844], [7.993, 9.157, 8.939], [4.951, 9.873, 6.781], [4.99, 10.34, 1.341], [4.319, 5.263, 10.656], [2.053, 2.611, 1.908], [9.547, 5.621, 5.137], [4.659, 6.913, 2.805], [5.293, 1.821, 8.188], [9.798, 8.973, 6.742], [1.379, 4.062, 7.979], [2.326, 10.488, 1.769], [2.729, 1.814, 7.354], [7.802, 9.369, 0.686], [7.59, 3.068, 3.452], [4.974, 7.704, 0.475], [4.232, 4.799, 5.354], [0.3, 1.043, 8.042], [5.654, 1.927, 0.065], [7.037, 8.247, 5.894], [5.393, 9.915, 9.244], [2.779, 0.476, 9.854], [2.685, 8.601, 0.096], [10.478, 9.282, 1.263], [0.703, 2.86, 5.811], [4.82, 7.296, 8.152], [9.799, 1.061, 2.371], [9.502, 4.286, 8.432], [1.977, 7.056, 8.577], [1.926, 6.067, 0.093], [7.189, 6.556, 7.909], [1.671, 4.971, 5.252], [7.989, 1.138, 9.086], [8.676, 3.065, 5.99], [0.791, 1.252, 4.04], [10.664, 9.183, 9.191], [0.835, 3.822, 10.569], [3.214, 2.649, 4.765], [2.527, 4.941, 2.826], [5.953, 2.245, 5.554], [0.36, 1.148, 10.633], [5.613, 4.288, 2.293], [6.615, 4.367, 10.563], [2.327, 9.824, 7.328], [3.319, 2.906, 10.289], [6.65, 5.374, 5.116], [7.431, 6.771, 10.67], [7.913, 0.534, 4.142], [10.246, 3.593, 3.298], [9.862, 0.554, 5.889], [4.135, 4.576, 7.906], [6.66, 4.033, 7.966]], "Sc": [[9.03, 8.157, 10.408], [3.694, 1.283, 1.096], [5.951, 0.136, 3.171], [1.468, 2.22, 9.261], [6.202, 7.484, 4.11], [10.445, 2.593, 1.203]], "Zr": [[3.58, 9.054, 5.61], [2.928, 6.363, 4.279]]}}, "structure_relaxed_by_dft": {"cubic_cell_side_angstrom": 10.679, "positions_angstrom": {"Hf": [[9.316, 10.568, 8.036], [0.817, 8.057, 7.254], [5.978, 6.072, 1.171], [5.114, 3.486, 9.409], [7.07, 2.088, 7.11], [2.608, 4.365, 0.865], [1.21, 0.886, 6.169], [8.255, 4.912, 3.844], [8.421, 9.522, 5.263], [10.251, 4.45, 6.556], [7.96, 5.306, 9.24], [0.955, 10.075, 3.186], [6.903, 2.861, 1.462], [3.921, 0.266, 8.164], [5.543, 5.702, 6.814], [6.721, 0.055, 10.389], [5.204, 3.377, 4.158], [8.702, 10.007, 2.269], [3.564, 7.035, 9.78], [9.362, 1.881, 4.346], [2.807, 3.761, 6.519], [3.826, 8.715, 1.865], [0.633, 5.512, 9.262], [1.53, 3.312, 3.802], [1.175, 9.963, 10.581], [6.378, 8.619, 7.768]], "O": [[8.711, 3.372, 0.958], [2.019, 7.59, 5.731], [4.948, 1.863, 2.756], [2.277, 8.119, 3.169], [9.906, 9.234, 3.843], [7.257, 9.013, 3.402], [7.552, 0.003, 6.814], [4.562, 7.211, 5.414], [9.681, 6.315, 10.004], [7.436, 6.317, 2.685], [10.633, 6.288, 7.393], [7.345, 0.837, 1.614], [2.05, 10.199, 4.843], [4.607, 9.468, 3.803], [7.945, 9.167, 8.931], [4.919, 9.84, 6.738], [5.009, 10.324, 1.317], [4.331, 5.241, 10.604], [2.029, 2.6, 1.922], [9.477, 5.6, 5.134], [4.666, 6.898, 2.787], [5.271, 1.813, 8.166], [9.729, 8.925, 6.741], [1.402, 4.066, 7.992], [2.332, 10.467, 1.753], [2.737, 1.824, 7.335], [7.731, 9.281, 0.7], [7.509, 3.037, 3.483], [4.948, 7.691, 0.471], [4.22, 4.8, 5.347], [0.297, 1.054, 8.026], [5.632, 1.903, 0.058], [7.006, 8.191, 5.867], [5.35, 9.87, 9.208], [2.761, 0.476, 9.814], [2.675, 8.581, 0.09], [10.426, 9.239, 1.221], [0.738, 2.872, 5.839], [4.804, 7.279, 8.112], [9.936, 0.915, 2.42], [9.499, 4.263, 8.433], [1.947, 7.08, 8.58], [1.946, 6.054, 0.102], [7.174, 6.54, 7.847], [1.654, 4.976, 5.248], [7.945, 1.142, 9.056], [8.667, 3.007, 6.008], [0.807, 1.318, 4.087], [10.623, 9.168, 9.142], [0.827, 3.817, 10.576], [3.221, 2.673, 4.736], [2.484, 4.951, 2.811], [5.93, 2.182, 5.532], [0.356, 1.141, 10.606], [5.572, 4.293, 2.27], [6.63, 4.324, 10.533], [2.296, 9.827, 7.276], [3.313, 2.895, 10.266], [6.616, 5.283, 5.016], [7.369, 6.762, 10.574], [7.912, 0.499, 4.103], [10.171, 3.573, 3.335], [9.849, 0.524, 5.872], [4.142, 4.582, 7.883], [6.65, 4.02, 7.934]], "Sc": [[8.998, 8.136, 10.363], [3.696, 1.285, 1.087], [5.94, 0.159, 3.183], [1.459, 2.228, 9.242], [6.204, 7.409, 4.088], [10.441, 2.551, 1.229]], "Zr": [[3.541, 9.045, 5.542], [2.899, 6.383, 4.242]]}}, "run_times": ["melt and quench on the learned potential PET-MAD-S 1.6 (with VASP's single points, to correct its pressure), 6 runs (99 atoms): 7,418 to 11,826 s each on 4 vCPUs (AMD EPYC).", "r²SCAN+rVV10 relaxation in VASP, 6 runs (99 atoms): 597 to 2,072 s each on 16 vCPUs (AMD EPYC, Intel Xeon).", "r²SCAN response to a field in VASP, 4 runs (99 atoms): 1,977 to 2,733 s each on 16 vCPUs (AMD EPYC).", "r²SCAN+rVV10 force constants in VASP, 4 runs (99 atoms): 685 to 1,197 s each on 16 vCPUs (AMD EPYC, Intel Xeon).", "r²SCAN+rVV10 elastic constants in VASP, 6 runs (99 atoms): 1,379 to 2,076 s each on 16 vCPUs (AMD EPYC, Intel Xeon).", "HSE06 levels in VASP, 4 runs (99 atoms): 198 to 399 s each on 16 vCPUs (AMD EPYC, Intel Xeon).", "r²SCAN optical spectrum in VASP, 4 runs (99 atoms): 641 to 1,258 s each on 16 vCPUs (AMD EPYC, Intel Xeon)."]}